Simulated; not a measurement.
{"title": "Selective deposition: RuO₄ [ruthenium tetroxide] on a layer of the inhibitor MeSO₃H [methanesulfonic acid] on bare Ru(0001)", "layer": {"each_molecule_binds_by": "MeSO₃H → CH₃SO₃* + ½ H₂", "molecules_in_the_full_cell": 9, "molecules_per_nm2": 5.7, "note": "The layer is taken as given here, whether or not it would form and last at a process's temperature."}, "notation": "A star marks what is bound to the surface, and an inhibitor's group is written as its formula in square brackets.", "series": [{"series": "Selective deposition: RuO₄ [ruthenium tetroxide] on a layer of MeSO₃H [methanesulfonic acid] on each surface", "what_changes": "the surface"}, {"series": "Selective deposition: each precursor on a layer of MeSO₃H [methanesulfonic acid] on bare Ru(0001)", "what_changes": "the precursor"}, {"series": "Selective deposition: RuO₄ [ruthenium tetroxide] on a layer of each inhibitor on bare Ru(0001)", "what_changes": "the inhibitor"}], "method": {"slab": "The slab was cut from the bulk crystal, with 4 atomic layers. The lowest 2 are held at the bulk's places. Its pattern was then repeated in a wider cell. Learned potentials proposed the layer's packing. For this record DFT relaxed all but the 50 held atoms of the slab's 172 (Ru₁₀₀C₉H₂₇S₉O₂₇), in a periodic cell of 13.49 by 13.49 Å at 120° (1.57 nm²) that is 27.5 Å high. Those atoms and that height are the full layer's.", "dft": "Plane-wave PAW DFT, with a cutoff of 540 eV (around which the plane waves fade out), a 2×2 mesh of k-points shifted from Γ by 0.5 and 0.5 of a step, Gaussian smearing of 0.2 eV and a dipole correction. Each gas is one molecule in a box, at the same cutoff. Structures were converged on r²SCAN+rVV10's own forces, to 0.05 eV/Å, or at worst 0.1, unless a doubt says otherwise, by our optimiser, in which a learned potential only chooses the next point. Each energy is then a single point with a search for lower electronic states, magnetic ones included. The values in optB88-vdW and rev-vdW-DF2 are such single points on r²SCAN+rVV10's structures, and not those methods' own minima or saddles.", "search": "The structures were proposed by the potential PET-MAD (PET-MAD-S 1.6, learned from r²SCAN without spin), with D3(BJ) added. For binding, the whole precursor was dropped on the layer from up to 32 starts, and the lowest were briefly annealed with the layer. A reaction's own start counts as bound too, unless the potential's way in to it has a hump that would hinder it. A lower start behind such a hump is noted, or listed as a reaction if it binds by over 1.8 eV. Each search's energies count from the lowest, in DFT, of a few forms of the layer alone, among them any lower one that it had itself made. These reactions were searched, unless a note says otherwise: the sort that is fastest on the clean face and up to two others, at the roomiest places that the layer leaves, and the likeliest of a few sorts of attack on the inhibitor. For each, the precursor was lowered into the layer from up to 32 starts, held with its bonds half made, and annealed. The lowest structures were climbed to saddles, or scanned along those bonds. Where the top was low, the precursor was also drawn back out by stages, to look for a higher point on its way in. DFT then converged the best path's top and its products, but didn't follow the path between them. A saddle has a negative curvature in DFT along the reacting bonds, and may have soft unstable motions besides. Where none was reached, the top is a structure that springs held, without the springs' energy, which can lie above or below the true saddle. Where the way in has a top too, the values are for the one whose free energy at 500 K is estimated to be higher, and each rate takes whichever is higher by its own method and temperature. A second learned potential also annealed some of the best structures, and its structure is used where DFT found that clearly lower. A lower pose or path, or another reaction altogether, may exist.", "warnings": "The optimiser's points go through the program's interface for dynamics, which can warn of a trajectory's energy whenever the search jumps to an unrelated structure. A real change of electronic state at a given structure shows against its single point, and is then listed as a doubt.", "states": "All of these are r²SCAN+rVV10's, unless a key names another method. An atom's number is its place in the cell, and a bonded neighbour is any atom within about 1.3 times the sum of the covalent radii, which at a saddle can be a mere contact. Energies count from the surface before the step, with any arriving gas far away. Atoms' moments are Hirshfeld's. The dipole is the whole cell's, and is positive where its positive end is on top. The room above a site is the mean distance to the inhibitors' nearest heavy atom from points 1.5, 3 and 4.5 Å above it, each counted up to 6 Å. Positions are those of the precursor and the atoms that hold it, with the vacuum along +z.", "rates": "Rates are by transition-state theory, from each named method's energies on r²SCAN+rVV10's structures, with a value for each temperature. The spread is the range of the methods' logarithms. rev-vdW-DF2 and optB88-vdW are close kin, so their agreement shows little. Gases are ideal, with their translation, rigid rotation, symmetry number and spin. Vibrations from the clean face are r²SCAN+rVV10's harmonic ones for the same sort of state without the inhibitor, so they leave out any entropy that crowding takes. Estimated vibrations come from a rule of ours, which turns a gas's rigid motions into soft vibrations and is fitted to calculated ones, so their prefactors are only typical ones. On 919 calculated states, most of them outside that fit, it misses the free energy's thermal part by 12% on average (about 13-fold in a rate at 280 °C), and by far more with bulky ligands, so it's shifted to match a like calculated state where there is one. Every site is taken to cover 0.2 nm², to match the calculated one, to ignore its neighbours and to trap each molecule that strikes it while it's empty. Desorption follows from that by detailed balance. “At once” marks a constant over kT/h, about 10¹³ s⁻¹, where this theory fails and no spread is given. A reaction's rate is how fast an unreacted site is converted for good, if that were its only reaction. A product can fall back until its by-product leaves, or until a further step uses it up, which is assumed to take a second. Only the time that a site spends unreacted is counted, so a rate can exceed that step's. The rate includes the wait for a molecule, so it can't exceed the collisions, and methods that all reach that limit may still differ on the barrier. Tunnelling, other conformers and a weakly bound molecule's free gliding are left out, so the spread isn't the whole error. These are single steps on an ideal face, and not rates of growth. An unbonded top on the way in has a loose molecule's estimate, plus 0.14 eV at 500 K, which is the mean excess of six such tops' own vibrations on oxides."}, "known_errors": ["This method's transition states missed our check against measurements: r²SCAN+rVV10 put 18 of 19, mostly of small molecules on silicon and metals, lower against the gas than experiments do, and was off by 0.38 eV on average (76% of their mean size, or 3.7 decades in a rate at 250 °C), and rev-vdW-DF2 by 0.30 eV (59%). A second check judged r²SCAN+rVV10's mean errors by pass marks that we fixed beforehand. Its measurements are mostly of small molecules, and its desorptions mostly of weakly bound ones, near 200 K. The 55 free-energy barriers to desorption from metals were 22% off, mostly too high, which passes, but is no better than guessing one value for all (rev-vdW-DF2 was 30% off, mostly too low, and misses). Without Au and Ag r²SCAN+rVV10's error is 32%, which would miss. The 31 on bare oxides and graphite were 18% off, which passes (rev-vdW-DF2 was 29% off, and misses). The 20 prefactors of desorption were 1.5 decades off, mostly too high, which only just passes, but is no better than guessing one value for all. The 16 free-energy barriers to a first reaction on metals were 26% off, mostly too low, which misses (rev-vdW-DF2 was 26% off, mostly too low, and misses). The 14 free-energy barriers to a layer's decomposition on metals were 51% off, mostly too high, which misses, and is no better than guessing one value for all (rev-vdW-DF2 was 50% off, and misses). The worst was four times too high, in a perfect layer that left its fragments no free site, and 3 more layers gave no value. The 10 chances that a precursor reacts at a collision were 4.2 decades off, too high in 8, which misses, and is no better than guessing one value for all (rev-vdW-DF2 was 4.0 decades off, too high in 8, and misses). About half of those references are our estimates from the dose that saturates a face, whereas the calculation is for its best site. The 12 chances that H₂ or CH₄ reacts at a collision with a metal were 1.6 decades off, too high in 12, which passes (rev-vdW-DF2 was 1.0 decades off, too high in 10, and passes). The 43 full layers' densities were 27% off, which misses. On metals the outcome was right for 42 of 43 molecules that react on heating, and 18 of 27 that leave whole, which misses. Another 5 of its slowest cases hadn't ended. No rate was checked for a precursor of Mo, Ru or Hf, on a native oxide, or for any precursor on a layer.", "The layer is one packing in a small periodic cell, on an ideal slab, and a missing molecule repeats in every cell. A real layer has a range of gaps, and boundaries and dirt, and can spread aside to make room. A co-reactant can also change it, as by hydrolysing a silane's remaining ligands. So these numbers don't say whether a real film grows. No barrier in a layer has been checked against a measurement.", "Forty cases on layers were searched again, from another seed and with twice the effort. In r²SCAN+rVV10, 76 bound states moved by 0.06 eV on average (5% of the binding), and three were lower by 0.2 to 0.9 eV. 126 reactions' tops moved by 0.15 eV (13% of their mean distance from the gas's level): 12 were lower by 0.2 to 1.3 eV, and 14 higher by 0.2 to 1.0. So the fastest rate at 250 °C moved over a hundredfold on 17 of 75 faces. Both searches share their potentials and their rules for sites, and can miss the same path.", "Outside the rates, energies are electronic ones, extrapolated to no smearing, with no zero-point, thermal or entropy terms and no spin–orbit coupling. They hold for this slab and coverage, and the slab's size wasn't varied for this case.", "These are calculated steps on ideal slabs, and no forecast of whether or where a film grows, even where the methods agree. A rule that we built on such steps called 22 of 50 published cases of selective deposition rightly (44%), where always saying “no selectivity” gets 25."], "on_the_full_layer": {"the_layer_alone": {"room_above_the_roomiest_site_Å": 1.1, "work_function_eV": 2.64, "dipole_e_Å": 2.1}, "binding": {"doubts": ["Some of these results are doubtful; see the notes after them."], "value": {"quantity": "adsorption energy of the whole precursor, which is negative where it binds", "eV": {"r²SCAN+rVV10": -1.63, "optB88-vdW": -1.64, "rev-vdW-DF2": -1.52}, "agreement": "The slab's 3 methods with dispersion agree on the sign, and span 0.12 eV, or 7% of r²SCAN+rVV10's value."}, "held_by": "the charge that it has traded with the surface, with no bond or hydrogen bond, going by distances", "shortest_distances_Å": {"its O to an inhibitor's H": 2.15}, "height_of_its_Ru_above_the_undisturbed_layer's_highest_heavy_atom_Å": 2.3, "bader_charge_of_the_bound_molecule_e": -0.78, "notes_on_the_results": {"doubts": ["The bound precursor is partly or wholly an ion, with no bond to the face or the layer. Such ions repel, so this binding holds only for about one to a cell, and doesn't show that they would fill the sites. No hybrid checked that transfer of charge, which semilocal functionals tend to overstate."]}}, "reactions": [{"sort": "scission of its Ru–O bond", "equation": "RuO₄ → RuO₃* + O*"}, {"sort": "an attack at a C–H bond of the inhibitor's, whose carbon is bonded to S", "equation": "[CH₂O₃S]H* + RuO₄ → [CH₂O₃S]ORuO₂(OH)*", "outcome": "DFT converged a saddle, which in the learned potential leads from the whole precursor to the products. On the way in between the inhibitors, the potential found no hump that lay above both its own top of the reaction and a level 1.1 eV under the gas.", "values": [{"quantity": "energy of the saddle, from the layer and the gas apart", "eV": {"r²SCAN+rVV10": -0.32, "optB88-vdW": -0.2, "rev-vdW-DF2": -0.06}, "agreement": "The slab's 3 methods with dispersion agree on the sign, and span 0.26 eV, or 81% of r²SCAN+rVV10's value."}, {"quantity": "barrier, from the bound precursor to the saddle", "eV": {"r²SCAN+rVV10": 1.31, "optB88-vdW": 1.44, "rev-vdW-DF2": 1.45}, "agreement": "The slab's 3 methods with dispersion span 0.14 eV, or 11% of r²SCAN+rVV10's value."}, {"quantity": "reaction energy with all the products on the surface, from the layer and the gas apart", "eV": {"r²SCAN+rVV10": -1.99, "optB88-vdW": -1.72, "rev-vdW-DF2": -1.57}, "agreement": "The slab's 3 methods with dispersion agree on the sign, and span 0.42 eV, or 21% of r²SCAN+rVV10's value."}], "states": [{"state": "the reaction's top", "energy_eV": -0.32, "lengths_Å": {"H107–O174": 0.98, "C101–O175": 2.54, "C101–H107": 2.54}, "height_of_its_Ru_above_the_undisturbed_layer's_highest_heavy_atom_Å": 1.7, "bonded_neighbours_Å": {"C101": "H106 1.08, H108 1.08, S102 1.65", "H107": "O174 0.98", "O174": "H107 0.98, Ru173 1.89", "O175": "Ru173 1.72"}, "bader_charges_e": {"C101": -0.26, "H107": 0.61, "O174": -1.02, "O175": -0.74}, "moments_muB": {"cell": 1.22, "C101": -0.2, "H107": 0.0, "O174": 0.03, "O175": 0.12}, "work_function_eV": 4.53, "dipole_e_Å": 0.46}, {"state": "the products on the surface", "energy_eV": -1.99, "lengths_Å": {"H107–O174": 0.97, "C101–O175": 1.37, "C101–H107": 2.56}, "height_of_its_Ru_above_the_undisturbed_layer's_highest_heavy_atom_Å": 1.4, "bonded_neighbours_Å": {"C101": "H106 1.09, H108 1.10, O175 1.37, S102 1.82", "H107": "O174 0.97", "O174": "H107 0.97, Ru173 1.92", "O175": "C101 1.37, Ru173 1.95"}, "bader_charges_e": {"C101": 0.56, "H107": 0.59, "O174": -1.07, "O175": -1.06}, "moments_muB": {"cell": 0.77, "C101": 0.0, "H107": 0.0, "O174": 0.0, "O175": 0.0}, "work_function_eV": 4.29, "dipole_e_Å": 0.67}], "positions_Å": {"the reaction's top": "C101 1.51 6.87 16.53; S102 1.42 6.93 14.89; H106 1.93 7.74 17.01; H107 1.93 4.39 16.24; H108 0.72 6.33 17.02; Ru173 2.78 4.30 18.51; O174 1.59 4.02 17.08; O175 2.82 6.02 18.54; O176 1.89 3.53 19.76; O177 4.30 3.56 18.17"}}], "note_on_the_rates": "They have each molecule wait as the bound ion, whose coverage isn't known. For the gas meeting an empty site, which is an upper limit, the fastest has a log10 rate of 2.8 per site per second at 150 °C in r²SCAN+rVV10.", "rates": {"celsius": [150, 250, 350], "gas_pressure_Pa": 10, "log10_collisions_with_a_site_per_second": [4.3, 4.3, 4.2], "the_whole_molecule": {"vibrations": "estimated", "entropy_of_adsorption_J_per_mol_K_at_250_C_and_1_bar": -141, "desorption": {"log10_prefactor_per_second_at_250_C": 15.4, "arrhenius_activation_energy_eV_at_250_C": {"r²SCAN+rVV10": 1.52, "rev-vdW-DF2": 1.4, "optB88-vdW": 1.53}, "log10_rate_constant_per_second": {"r²SCAN+rVV10": [-2.7, 0.8, 3.1], "rev-vdW-DF2": [-1.3, 1.9, 4.0], "optB88-vdW": [-2.8, 0.7, 3.0], "spread": [1.5, 1.2, 1.0]}}, "log10_share_of_sites_taken_if_it_did_not_react": {"r²SCAN+rVV10": [0.0, 0.0, 0.0], "rev-vdW-DF2": [0.0, 0.0, -0.2], "optB88-vdW": [0.0, 0.0, 0.0], "spread": [0.0, 0.0, 0.2]}}, "reactions": [{"equation": "RuO₄ → RuO₃* + O*"}, {"equation": "[CH₂O₃S]H* + RuO₄ → [CH₂O₃S]ORuO₂(OH)*, where the inhibitor's group is in square brackets", "vibrations": "estimated", "over_its_transition_state_from_the_bound_molecule": {"log10_prefactor_per_second_at_250_C": 10.9, "arrhenius_activation_energy_eV_at_250_C": {"r²SCAN+rVV10": 1.26, "rev-vdW-DF2": 1.4, "optB88-vdW": 1.39}, "log10_rate_constant_per_second": {"r²SCAN+rVV10": [-4.2, -1.3, 0.6], "rev-vdW-DF2": [-5.9, -2.7, -0.5], "optB88-vdW": [-5.6, -2.5, -0.3], "spread": [1.7, 1.4, 1.1]}}, "log10_reverse_rate_constant_per_second": {"r²SCAN+rVV10": [-7.5, -3.6, -1.0], "rev-vdW-DF2": [-5.4, -2.0, 0.4], "optB88-vdW": [-5.5, -2.1, 0.3], "spread": [2.1, 1.6, 1.4]}, "log10_chance_that_a_colliding_molecule_reacts_before_it_leaves": {"r²SCAN+rVV10": [-1.5, -2.1, -2.5], "rev-vdW-DF2": [-4.5, -4.5, -5.1], "optB88-vdW": [-2.8, -3.2, -3.8], "spread": [3.0, 2.4, 2.6]}, "log10_rate_per_site_per_second_if_it_were_the_only_reaction": {"r²SCAN+rVV10": [-4.2, -1.3, 0.6], "rev-vdW-DF2": [-5.9, -2.7, -1.2], "optB88-vdW": [-5.6, -2.5, -0.9], "spread": [1.7, 1.4, 1.8]}}]}}, "on_the_layer_with_one_molecule_missing": {"the_layer_alone": {"room_above_the_roomiest_site_Å": 3.1, "work_function_eV": 1.89, "dipole_e_Å": 2.75}, "binding": {"value": {"quantity": "adsorption energy of the whole precursor, which is negative where it binds", "eV": {"r²SCAN+rVV10": -3.23, "optB88-vdW": -2.93, "rev-vdW-DF2": -2.72}, "agreement": "The slab's 3 methods with dispersion agree on the sign, and span 0.51 eV, or 16% of r²SCAN+rVV10's value."}, "held_by": "bonding of its O to the face's Ru", "shortest_distances_Å": {"its O to the face's Ru": 1.92}, "height_of_its_Ru_above_the_undisturbed_layer's_highest_heavy_atom_Å": -0.5, "bader_charge_of_the_bound_molecule_e": -1.07, "notes": ["In optB88-vdW the atoms' moments differ much from r²SCAN+rVV10's in the bound precursor.", "In rev-vdW-DF2 the atoms' moments differ much from r²SCAN+rVV10's in the bound precursor."]}, "reactions": [{"sort": "scission of its Ru–O bond", "equation": "RuO₄ → RuO₃* + O*"}], "not_searched": ["No further reaction was searched, since in the learned potential the precursor reacts freely with the face itself."], "rates": {"celsius": [150, 250, 350], "gas_pressure_Pa": 10, "log10_collisions_with_a_site_per_second": [4.3, 4.3, 4.2], "the_whole_molecule": {"vibrations": "estimated", "entropy_of_adsorption_J_per_mol_K_at_250_C_and_1_bar": -185, "desorption": {"log10_prefactor_per_second_at_250_C": 17.7, "arrhenius_activation_energy_eV_at_250_C": {"r²SCAN+rVV10": 3.21, "rev-vdW-DF2": 2.7, "optB88-vdW": 2.91}, "log10_rate_constant_per_second": {"r²SCAN+rVV10": [-20.6, -13.2, -8.3], "rev-vdW-DF2": [-14.5, -8.3, -4.1], "optB88-vdW": [-17.0, -10.3, -5.8], "spread": [6.1, 4.9, 4.2]}}, "log10_share_of_sites_taken_if_it_did_not_react": {"r²SCAN+rVV10": [0.0, 0.0, 0.0], "rev-vdW-DF2": [0.0, 0.0, 0.0], "optB88-vdW": [0.0, 0.0, 0.0], "spread": [0.0, 0.0, 0.0]}}, "reactions": [{"equation": "RuO₄ → RuO₃* + O*"}]}}, "run_times": ["annealing of the layer with the learned potential PET-MAD and D3(BJ), 2 runs (164 to 172 atoms): 350 to 351 s each on 16 vCPUs (Intel Xeon).", "search for the precursor's poses on the layer with the learned potential PET-MAD and D3(BJ), 2 runs (169 to 177 atoms): 724 to 774 s each on 16 vCPUs (AMD EPYC, Intel Xeon).", "search for the precursor's reaction in the layer with the learned potential PET-MAD and D3(BJ), 3 runs (169 to 177 atoms): 2,534 to 3,554 s each on 16 vCPUs (AMD EPYC, Intel Xeon).", "r²SCAN+rVV10 relaxation of a molecule in the DFT code, with the learned potential PET-MAD choosing the steps (5 atoms): 27 s on 8 vCPUs (AMD EPYC).", "r²SCAN+rVV10 single point of a molecule in the DFT code, with a search for lower electronic states (5 atoms): 35 s on 8 vCPUs (AMD EPYC).", "r²SCAN+rVV10 relaxation, with the learned potential PET-MAD choosing the steps, 13 runs (164 to 177 atoms): 135 to 1,642 s each on 16 vCPUs (AMD EPYC, Intel Xeon).", "anneals by molecular dynamics, and relaxations with a learned potential, and not DFT, 7 runs (169 to 177 atoms): 79 to 230 s each on one shared H100.", "r²SCAN+rVV10 single point, with a search for lower electronic states, 12 runs (164 to 177 atoms): 1,878 to 9,847 s each on 16 vCPUs (AMD EPYC, Intel Xeon).", "r²SCAN+rVV10 relaxation, with the learned potential PET-MAD choosing the steps, 4 runs (169 to 177 atoms): 939 to 4,819 s each on 32 vCPUs (AMD EPYC, Intel Xeon).", "r²SCAN+rVV10 single point, with a search for lower electronic states, 7 runs (169 to 177 atoms): 597 to 2,568 s each on 32 vCPUs (AMD EPYC, Intel Xeon).", "r²SCAN+rVV10 search for a saddle in the DFT code, with the learned potential PET-MAD choosing the steps, 5 runs (169 to 177 atoms): 542 to 3,972 s each on 16 vCPUs (AMD EPYC, Intel Xeon).", "r²SCAN+rVV10 held relaxation, with the learned potential PET-MAD choosing the steps (177 atoms): 324 s on 16 vCPUs (AMD EPYC).", "r²SCAN+rVV10 held relaxation, with the learned potential PET-MAD choosing the steps (177 atoms): 1,365 s on 32 vCPUs (Intel Xeon).", "r²SCAN+rVV10 search for a saddle in the DFT code, with the learned potential PET-MAD choosing the steps, 2 runs (169 to 177 atoms): 4,141 to 4,402 s each on 32 vCPUs (AMD EPYC, Intel Xeon).", "rev-vdW-DF2 single point, with a search for lower electronic states, 2 runs (164 to 172 atoms): 1,507 to 2,731 s each on 16 vCPUs (Intel Xeon).", "a run of the DFT code that needed more memory (172 atoms): 3,796 s on 16 vCPUs (Intel Xeon).", "optB88-vdW single point, with a search for lower electronic states, 10 runs (169 to 177 atoms): 262 to 1,073 s each on 32 vCPUs (AMD EPYC, Intel Xeon).", "rev-vdW-DF2 single point of a molecule in the DFT code, with a search for lower electronic states (5 atoms): 14 s on 8 vCPUs (AMD EPYC).", "optB88-vdW single point of a molecule in the DFT code, with a search for lower electronic states (5 atoms): 13 s on 8 vCPUs (AMD EPYC).", "rev-vdW-DF2 single point, with a search for lower electronic states, 9 runs (169 to 177 atoms): 269 to 1,991 s each on 32 vCPUs (AMD EPYC, Intel Xeon).", "optB88-vdW single point, with a search for lower electronic states (164 atoms): 1,071 s on 16 vCPUs (AMD EPYC)."]}